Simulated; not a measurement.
{"formula": "LaZn3As3", "space_group": "Pnma", "property": "point defect", "of": {"defect": "C on As's site", "site": ["As", "4c", 0.4139, 0.25, 0.382]}, "method": {"name": "HSE06 supercell at one k-point, with the atoms held where r²SCAN left them after a search in PBEsol, and corrected for its size", "program": "VASP 6.6.1, with our DFT code for the band gap and the permittivities, and pydefect 0.10.1 for the correction"}, "notes": ["Charges from +1 to −1 were calculated, in a supercell of 84 atoms whose images lie 11.6 Å apart. There, at one mean-value k-point, away from Γ, VASP relaxed twelve defect structures with PBEsol, and then, with r²SCAN, the best at each charge that the defect held. A relaxation stops, often at its first step in the second functional, once it is predicted to gain under 4 meV more in the first or 8 meV in the second, and that gain is counted. One that runs out of steps may have up to 50 meV left. The size correction (after Kumagai and Oba) uses a static permittivity of 23 to 32 by axis, from our DFT code's perturbation theory with r²SCAN. That functional gives this crystal a direct gap of only 0.50 eV, so the permittivity is a rough one, from a coarse k-mesh that avoids the points of high symmetry. Of three sites it is on the one that is lowest at a charge of −1, by 0.19 and 0.55 eV in PBEsol. Its other charges were started only there, and on another site its levels may differ.", "Only the nearest neighbours are listed, so longer bonds may be left out.", "A shallow level's depth isn't the hybrid's own, since the model takes its mass and permittivity from the study in r²SCAN."], "caution": "Some of these results are doubtful; see the notes after them.", "values": {"host_band_gap_eV": 0.44, "stable_charges": [0, -1], "transition_levels": [{"charges": "0/-1", "above_valence_band_eV": 0.0, "below_conduction_band_eV": 0.44, "kind": "shallow acceptor"}]}, "structure": {"cell": {"a": 12.613, "b": 4.1, "c": 11.563}, "sites": [["La", "4c", 0.1622, 0.25, 0.0602], ["Zn", "4c", 0.0511, 0.25, 0.7655], ["Zn", "4c", 0.2211, 0.25, 0.3485], ["Zn", "4c", 0.4339, 0.25, 0.9643], ["As", "4c", 0.138, 0.25, 0.5664], ["As", "4c", 0.3543, 0.25, 0.7634], ["As", "4c", 0.4139, 0.25, 0.382]], "relaxed_in": "r²SCAN", "starting_structure": "a measured one from the Crystallography Open Database"}, "ground_state": {"method": "r²SCAN", "program": "our DFT code", "energy_above_hull_meV_per_atom": 0, "magnetic_order": "none"}, "notes_on_the_results": {"notes": ["VASP then ran HSE06 on two of the defect's structures and on the perfect cell, with the atoms held. Those are the states that were stable in r²SCAN or might become so, and the hybrid hasn't tested any other charge. The valence-band top is the perfect cell's highest level, moved by r²SCAN's step from its k-point to the true top, and the gap of 0.4 eV is HSE06's by our DFT code.", "As the Fermi level rises through the gap, the defect's charge goes from 0 to −1. (0/−1) is shallow: no deeper state of its hole was found, and a hydrogen-like model with a calculated band mass of 0.4 free-electron masses binds it by under 0.01 eV. No positive state was found to be stable in the gap.", "Counting from the valence-band top, the study from r²SCAN's energies, in the same gap, has (0/−1) shallow, under 0.01 eV from the valence-band top by a hydrogen-like model.", "At a charge of −1, it has 3 Zn at 2.06 to 2.18 Å and 3 La at 2.65 to 2.79 Å, where As had 3 Zn at 2.46 to 2.49 Å and 3 La at 3.06 to 3.20 Å.", "In HSE06 some of the charge is in a band at a charge of 0, so that state is left out.", "Much of the conduction-band bottom lies on La, whose 4f levels r²SCAN misplaces, so the defect's levels are less sure than usual.", "These further numbers aren't settled. A state at a charge of 0 isn't counted, since some of the charge is in a band. If it is counted, then by HSE06's own states, at 0 and −1, (0/−1) lies 0.06 eV inside the valence band. The energy of so spread a hole depends on the cell. At its one k-point, the perfect crystal's highest filled level lies 0.17 eV below the valence-band top, and the hole gains up to 0.07 eV by exchange with itself.", "Another form of this crystal is 3 meV per atom lower, so this one may be unstable to a distortion that this supercell can't hold.", "The remaining notes are on the crystal's structure and ground state.", "In r²SCAN, a gap as narrow as this crystal's is often half the real one, or less."], "on_the_method": {"known_error": "Only two deep acceptors' levels were checked, which were 0.06 and 0.13 eV deeper than measured."}}, "run_times": {"this_property": ["Our DFT code, r²SCAN single point (28 atoms, 20 k-points): 16 s on 4 vCPUs (Intel Xeon 6975P-C).", "Our DFT code, HSE06 single point with band energies (28 atoms, 24 k-points, bands at 1 k-point): 7.1 min on 32 vCPUs (Intel Xeon).", "Our DFT code, r²SCAN single point with band energies (28 atoms, 32 k-points, bands at 4 k-points): 42 s on 4 vCPUs (Intel Xeon).", "Our DFT code, r²SCAN DFPT permittivity and Born charges with their ground state (28 atoms, 12 k-points): 12 min on 16 vCPUs (Intel Xeon).", "Our DFT code, r²SCAN DFPT Γ-point phonons with their ground state (28 atoms, 12 k-points): 39 min on 16 vCPUs (Intel Xeon).", "pydefect, finite-size charge corrections, 12 runs: 2 to 4 s each on 4 vCPUs, summing to 29 s.", "Its runs, timed or not, include those on the perfect crystal, and the semilocal search for the defect's structures."]}}